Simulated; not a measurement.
{"formula": "MnGaSn2S5", "space_group": "Cmc2_1", "property": "lattice thermal conductivity", "of": {"temperature_K": 600}, "method": {"name": "the phonons' Boltzmann equation with three-phonon, four-phonon and isotope scattering but none by electrons or spins, and wave-like tunnelling between branches, on forces from r²SCAN+rVV10", "program": "The DFT code, phono3py 4.13 and FourPhonon 1.3, with our own scripts for the force constants", "known_error": "In our tests near 300 K, some in PBEsol, crystals that were too anharmonic for this method or had imaginary modes came out at 0.3 to 4 times the measured value."}, "notes": ["The crystal is taken as perfectly ordered, and any mixing of its elements on one kind of site, as in a solid solution, would usually lower the conductivity, and greatly if their masses differ widely.", "An element's sites are numbered in the order in which the structure lists them.", "The supercells' electrons are smeared by 0.2 eV, which weakens any anomaly that comes from the Fermi surface.", "Wavevectors q are in the reciprocal axes of the conventional cell. After ≡ comes the shortest equivalent one.", "The values leave out spin–orbit coupling.", "The remaining notes are on the crystal's structure and ground state.", "r²SCAN+rVV10 can give a metal moments that are too large, or that the real one lacks, and can choose the wrong order."], "caution": "Some of these results are doubtful; see the notes after them.", "structure": {"cell": {"a": 3.63, "b": 18.105, "c": 11.923}, "sites": [["Mn", "4a", 0, 0.2173, 0], ["Ga", "4a", 0, 0.4354, 0.4326], ["Sn", "4a", 0, 0.104, 0.2711], ["Sn", "4a", 0, 0.1324, 0.6335], ["S", "4a", 0, 0.0399, 0.0417], ["S", "4a", 0, 0.2836, 0.6326], ["S", "4a", 0, 0.3142, 0.3744], ["S", "4a", 0, 0.3535, 0.9789], ["S", "4a", 0, 0.4983, 0.2689]], "relaxed_in": "r²SCAN+rVV10", "starting_structure": "a calculated one from the Alexandria database"}, "values": {"conductivity_W_per_m_K": null}, "ground_state": {"method": "r²SCAN+rVV10", "program": "dft", "energy_above_hull_meV_per_atom": 59, "magnetic_order": "antiferromagnetic"}, "notes_on_the_results": {"notes": ["The conductivity isn't settled, since at 600 K the calculated widths of its phonons are on average 18.4% of their frequencies, counting none as over 100%, and we trust this perturbation theory only up to 8%. Without four-phonon scattering, whose calculated rates are unsure once they are so high, the mean width would be 10.1%. The fitted force constants give no imaginary phonon.", "Much of the heat would pass by tunnelling between modes, which this method overestimates in a crystal of weakly bound layers, chains or molecules. The solution itself came to 0.45 W/(m K), as a mean over directions. That and the figures below may be far off, and count as no values. In our tests, crystals that were too anharmonic mostly came out at 0.4 to 0.9 times their measured conductivities, but CuI at 4 times. The force constants were fitted to the forces in 40 randomly displaced supercells, without the long-range forces of Born charges, which need a gap.", "By direction, the solution came to 0.76 W/(m K) along a, 0.28 along b and 0.31 along c. The lowest isn't settled, since much of it is tunnelling between modes, which this method overestimates across weakly bound layers or chains.", "The forces are those of the antiferromagnetic state that was calculated, at 0 K. Its spins then have less symmetry than the crystal, so the fit averages the force constants over their domains, and misses the harmonic forces by 2.0%. Heat that the spins carry is left out, and so is their scattering of phonons. That scattering would lower the lattice's part, above all where the spins are disordered. In r²SCAN+rVV10 the crystal has no gap, or one of under 0.1 eV. Heat that electrons carry, which is most of a good metal's, is left out, and so is their scattering of phonons. In our test, InAs, InSb and black phosphorus, whose calculated gaps are under 0.1 eV, came within 13% of their measured conductivities. Cu, TiC and θ-TaN came within 15% of the lattice's part in published calculations that have that scattering, but W was 4 times as high. Al was about 2 to 3.5 times as high as published even without it. TiN, HfN, TaC and NbC, which were checked for their high values, were 4 to 9 times as high as published lattice parts.", "The heat capacity is 1.86 MJ/(m³ K). In displacements as large as classical thermal motion's, the cubic forces are 28% of the harmonic ones. The strongest bonds set that figure, which says little of a loosely held atom. Over all the modes, most of which carry little heat, the phonons' widths are on average 18.4% of their frequencies, and would be 10.1% without four-phonon scattering. Four-phonon collisions make 34% of the scattering of those that carry the heat.", "Half of the heat is carried by phonons below 80 cm⁻¹, and nine tenths below 217, in a spectrum that reaches 381. Half is carried by free paths of over 0.76 nm, in modes that hold 5.4% of the heat capacity. Half is carried by phonons that are faster than 1.4 km/s, and half by those that live longer than 0.63 ps. These medians follow whichever modes still carry the heat, so more scattering can raise them.", "By frequency, in steps of 50 cm⁻¹ from zero, the shares of the heat are 33, 33, 17, 3, 7 and 4%, with 3% above 300. By branch, counted from the lowest at each wavevector, the first 6 carry 7, 14, 6, 4, 2 and 2%, and the other 48 together 65%.", "These are the 8 modes with the largest shares of the heat on this mesh of 390 wavevectors, each with its number of equivalent wavevectors, its frequency, speed and lifetime, and their joint share: branch 2 at q = (1/13, 0, 0), ×2, 16 cm⁻¹, 2.3 km/s, 7.5 ps, 2.5%; branch 2 at q = (0, 0, 1/5), ×2, 12 cm⁻¹, 2.0 km/s, 12 ps, 2.3%; branch 3 at q = (0, 0, 1/5), ×2, 17 cm⁻¹, 2.8 km/s, 5.7 ps, 2.1%; branch 2 at q = (1/13, 0, 1/5), ×4, 19 cm⁻¹, 2.0 km/s, 4.3 ps, 1.7%; branch 2 at q = (0, 1/3, 1/5), ×4, 17 cm⁻¹, 1.9 km/s, 5.2 ps, 1.6%; branch 2 at q = (1/13, 1/3, 0), ×4, 20 cm⁻¹, 2.0 km/s, 3.0 ps, 1.1%; branch 4 at q = (1/13, 0, 1/5), ×4, 37 cm⁻¹, 3.4 km/s, 1.0 ps, 1.1%; branch 1 at q = (1/13, 0, 0), ×2, 15 cm⁻¹, 2.2 km/s, 3.5 ps, 1.1%. The modes nearest Γ also stand for the longer waves that the mesh misses, so their shares, and those of the lowest frequencies, depend on the mesh. The four-phonon rates are sampled at random, so the lifetime and share of a mode that is scattered mostly that way can be far off.", "It would be 31% higher without four-phonon scattering, the same with one isotope of each element, and 1% higher by relaxation times. Tunnelling between modes gives 60% of it, or 0.27 W/(m K), which is left out of the shares of the heat above. Our own correction for the longest sound waves, which phono3py's mesh samples poorly, gives 3% of the conductivity. In grains of 100 nm, whose walls scatter every phonon, it is 0.44 W/(m K), or 98% as much. That includes 0.27 W/(m K) of tunnelling, which was calculated again with the walls' scattering added to the modes' widths. Of the heat in those grains, tunnelling aside, half is carried below 82 cm⁻¹ and nine tenths below 219, and the lowest three branches carry 25%. Tunnelling isn't calculated again for the mean values without four-phonon scattering and with one isotope of each element, but is held at 0.27 W/(m K).", "By the fitted force constants, the lowest optical mode at Γ is 35 cm⁻¹, moving the atoms mostly along a, with 76% of its kinetic energy on Sn (58% on Sn1 and 19% on Sn2) and 17% on S; and the lowest mode of the waves that double the cell, at the zone-boundary point q = (1, 0, 0) ≡ (0, 1, 0), is 17 cm⁻¹, with 80% of its kinetic energy on Sn (42% on Sn1 and 38% on Sn2) and 14% on S. Under 40 cm⁻¹ the fit can be off by tens of cm⁻¹, and can hide a weak instability. A mode can be low because its atoms are heavy, so these shares needn't show which atom is held most loosely.", "At 600 K its phonons are strongly damped. Heat then also shifts their frequencies, which is left out, and can change the value by a third or more.", "Its harmonic spectrum, by frozen waves, leaves it unsettled whether any mode is imaginary.", "The remaining notes are on the crystal's structure and ground state.", "The ground state's bands, in r²SCAN+rVV10, touch or overlap only slightly, and that functional can close a real gap."]}, "run_times": {"this_property": ["Drawing of randomly displaced supercells: 3 s on 4 vCPUs (AMD EPYC).", "r²SCAN+rVV10 single point, 42 runs (spin-polarised): from 2.0 min (108 atoms, 12 k-points) to 12 min (180 atoms, 2×2×2 k-mesh) on 16 vCPUs, summing to 3.8 h.", "r²SCAN+rVV10 single point, 2 runs (180 atoms, 18 k-points, spin-polarised): 9.2 to 11 min each on 32 vCPUs (Intel Xeon).", "phono3py and FourPhonon, phonon Boltzmann transport with three-phonon scattering and randomly sampled four-phonon processes, after a fit of force constants to given forces (18 atoms, 390 three-phonon q-points): 4.7 min on 16 vCPUs (Intel Xeon).", "Together these used 73 vCPU-hours."]}}